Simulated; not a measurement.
{"formula": "YMn2Si", "space_group": "R3m", "property": "magnetic ground state among collinear orders", "method": {"name": "r²SCAN", "program": "dft", "known_error": "On metals of V to Ni other than oxides and halides in our tests, it told rightly whether a magnet has a net moment or is an antiferromagnet in 82 of 96, made strong magnets' net moments 14% too large on average, and gave moments to 13 of 22 that have no magnetic order. Its competing phases and elements may have used any of our builds. Put on one zero, their energies agreed within 0.13 meV per atom in nine of ten, but about one magnetic run in fifty ended in another state."}, "notes": ["The moments are spins alone, and a site's is that within a sphere whose radius is about 0.4 of its atom's shortest bond.", "A label such as Mn1 counts that element's sites, in the structure's order.", "Plain r²SCAN's moments in the antiferromagnetic metals that we tested were about right where the measured ones are large, but 1 to 2 μB too high where those are about 2 μB or less. Plain r²SCAN also gives moments, small or large, to many metals that have no magnetic order.", "r²SCAN's large moments on Mn made several metals' volumes over 5% too large in our tests."], "caution": "Some of these results are doubtful; see the notes after them.", "structure": {"cell": {"a": 4.106, "c": 15.185}, "sites": [["Y", "3a", 0, 0, 0], ["Mn", "3a", 0, 0, 0.2011], ["Mn", "3a", 0, 0, 0.5034], ["Si", "3a", 0, 0, 0.7906]], "relaxed_in": "r²SCAN", "starting_structure": "a calculated one from the Alexandria database"}, "values": {"magnetic_order": "antiferromagnetic", "kind_of_order_is_decided_in_this_method": true, "net_moment_μB_per_formula_unit": 0.0, "site_moments_μB": {"Mn1": [3.35, -3.35], "Mn2": [3.05, -3.05]}, "list_of_orders": [{"order": "the ground state's order (spins opposed in all of the Mn1–Mn2 pairs at 2.39 Å, none at 4.70 Å and all at 4.73 Å)", "energy_meV_per_magnetic_atom": -121}, {"order": "spins opposed in all of the Mn1–Mn2 pairs at 2.39 Å, all at 4.70 Å and all at 4.73 Å", "energy_meV_per_magnetic_atom": 0}, {"order": "spins opposed in 2/3 of the Mn1–Mn2 pairs at 2.39 Å, all at 4.70 Å and none at 4.73 Å", "energy_meV_per_magnetic_atom": 78}, {"order": "spins opposed in 2/3 of the Mn1–Mn2 pairs at 2.39 Å, none at 4.70 Å and none at 4.73 Å", "energy_meV_per_magnetic_atom": 82}]}, "ground_state": {"method": "r²SCAN", "program": "dft", "energy_above_hull_meV_per_atom": 102}, "notes_on_the_results": {"notes": ["By their coarse meshes of k-points, the list's energies can be several meV off.", "Spins are opposed in all of the Mn1–Mn2 pairs at 2.42 Å.", "This is the lowest state found from nine collinear starts. The list's distances and energies, per Mn, are from rougher runs with fewer k-points, on the structure relaxed from parallel spins. With the two compared states relaxed and with the full k-points, this state lies 129 meV per Mn below the state that parallel spins led to. Some spins of a parallel start turned over by themselves, so there is no relaxed parallel state to compare with. The list leaves out further states, from +227 up."]}}